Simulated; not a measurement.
{"formula": "Se2F", "space_group": "P1", "property": "spontaneous polarisation and its reversal", "method": {"name": "r²SCAN+rVV10, with a search for a non-polar structure from which the Berry phase could be followed, at 0 K", "program": "The DFT code, with our own scripts for that search", "known_error": "The error of these figures isn't known, since our tests against measurement counted no such run."}, "notes": ["Of five far references that were found, DFT was given only the one that a learned potential, PET-OMat, chose after relaxing each itself. No value here is the potential's.", "References were sought only in the crystal's primitive cell. An antipolar order that needs a larger cell wasn't tried, and could lie far lower, even below the crystal.", "The search can miss a real ferroelectric, as in our tests it did NaNO₂, which reverses by turning its groups.", "The remaining notes are on the crystal's structure and ground state.", "The gap in r²SCAN+rVV10 is typically 20 to 30% too narrow, by our tests."], "caution": "Some of these results are doubtful; see the notes after them.", "structure": {"cell": {"a": 4.724, "b": 5.588, "c": 6.202, "alpha": 113.95, "beta": 93.83, "gamma": 113.12}, "sites": [["Se", "1a", 0, 0, 0], ["Se", "1a", 0.1832, 0.7511, 0.6529], ["Se", "1a", 0.4754, 0.425, 0.17], ["Se", "1a", 0.7192, 0.2898, 0.4247], ["F", "1a", 0.2853, 0.5592, 0.8175], ["F", "1a", 1.0333, 0.8986, 0.4697]], "relaxed_in": "r²SCAN+rVV10", "starting_structure": "a calculated one from the Alexandria database"}, "values": {"spontaneous_polarisation_μC_per_cm2": null, "switching_barrier_upper_bound_meV_per_atom": null, "polar_well_depth_upper_bound_meV_per_atom": null, "ideal_switching_field_upper_bound_MV_per_cm": null}, "ground_state": {"method": "r²SCAN+rVV10", "program": "dft", "energy_above_hull_meV_per_atom": 96, "magnetic_order": "none"}, "notes_on_the_results": {"notes": ["This run failed a check, so its figures are only in these notes, as calculated, and aren't given as values. The non-polar structure that was found is so distant that, without a firm path to it, it says little of the polar well.", "No polarisation or barrier is given. The reference is a non-polar structure halfway to the reversed crystal, but it has no gap, or one under 0.15 eV, in r²SCAN+rVV10 (whose gaps are usually too narrow). Each atom is taken straight to a nearby place of its kind in the reversed copy, so routes on which a group turns far, and most on which layers slide, aren't tried.", "Relaxed with its symmetry held, the reference has space group P-1, and came out 152 meV per atom above the crystal.", "With its own axes and origin, it has a = 5.041 Å, b = 5.055 Å, c = 5.194 Å, alpha = 107.28°, beta = 110.63° and gamma = 94.55°, with Se at 1a (0, 0, 0), Se at 1f (0.5, 0, 0.5), Se at 2i (0.2212, 0.6443, 0.6585) and F at 2i (0.2112, 0.3208, 0.9974).", "The search found only far references, which take a large shear, or a shift of over 1.2 Å for some atom or 0.56 Å as a root mean square. A real crystal may well not switch by so long a route.", "The remaining notes are on the crystal's structure and ground state.", "The crystal's relaxation moved far from the starting structure."]}, "run_times": {"this_property": ["The learned potential PET-OMat, screening of polarisation-switching paths (6 atoms, 5 paths): 20 s on 4 vCPUs (AMD EPYC).", "r²SCAN+rVV10 relaxation, 3 runs (6 atoms): from 11 s (80 k-points, 15 steps) to 33 s (800 k-points, 8 steps) on 16 vCPUs, summing to 77 s.", "Together these used 22 vCPU-minutes."]}}